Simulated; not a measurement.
{"formula": "AlTaO4", "space_group": "C2/m", "property": "refractive index and optical absorption", "method": {"name": "r²SCAN by independent particles, moved to HSE06's gap, without excitons, local fields, phonons or spin–orbit coupling", "program": "dft", "known_error": "In our tests on 54 crystals with direct gaps over 1.2 eV, it missed the refractive index measured below the gap by 3% on average, while Abbe numbers were about a quarter too high, and absorption near the edge was often only half the measured."}, "notes": ["The onsets share the error of HSE06's gap. In our tests on 35 oxides of early transition metals to which it gave over 4 eV, HSE06's gap was always wider than the measured one, mostly an edge of absorption, by 1.0 eV on average.", "Coordinates of k are in the reciprocal axes of the conventional cell.", "The remaining notes are on the crystal's structure and ground state.", "A real form can lie above another if it is made at high pressure or temperature. DFT can also misrank two forms, as r²SCAN puts rutile above anatase, and hcp Co above bcc.", "In a wide-gap oxide of Ti, V, Nb, Ta, Mo or W, the gap in r²SCAN is typically 0 to 15% below the measured edge of absorption, by our tests."], "structure": {"cell": {"a": 12.13, "b": 3.778, "c": 6.457, "beta": 107.69}, "sites": [["Al", "4i", 0.201, 0, 0.3208], ["Ta", "4i", 0.1057, 0, 0.7335], ["O", "4i", 0.0576, 0, 0.3646], ["O", "4i", 0.1414, 0, 0.0261], ["O", "4i", 0.2623, 0, 0.642], ["O", "4i", 0.3585, 0, 0.2975]], "relaxed_in": "r²SCAN", "starting_structure": "a measured one from the Crystallography Open Database"}, "values": {"refractive_index_at_long_wavelengths": 1.89, "electronic_permittivity": 3.58, "refractive_index_at_589_nm": 1.92, "refractive_index_at_589_nm_by_polarisation": {"at 9° from a": 1.9, "along b": 1.9, "nearly perpendicular to the ab plane": 1.97}, "birefringence_at_long_wavelengths": 0.064, "birefringence_at_589_nm": 0.067, "abbe_number": 44, "onset_of_direct_absorption_at_1_per_μm_eV": 6.11, "onset_above_band_gap_eV": 0.33, "onset_of_direct_absorption_at_10_per_μm_eV": 6.42, "direct_absorption_at_589_nm_per_μm": 0, "efficiency_of_an_ideal_solar_cell_0.5_μm_thick_by_direct_absorption_percent": 0.0}, "ground_state": {"method": "r²SCAN", "program": "dft", "energy_above_hull_meV_per_atom": 7, "magnetic_order": "none"}, "notes_on_the_results": {"notes": ["Every transition is moved up by 1.13 eV, which makes the least direct gap 6.11 eV, as in HSE06. The band gap in HSE06 is 5.78 eV, and without phonons nothing is absorbed between the two.", "The transition across r²SCAN's least direct gap, at a point near k = (0.83, 0, −0.17), is weak: its Kane energy 2|p|²/m is 0.58 eV, as a mean over polarisations. The first transition at that point whose mean Kane energy is 1 eV or more lies 0.77 eV higher.", "Some polarisation reaches 1 per μm at 6.11 eV, and at 6.30 eV all of them do, a spread of 0.19 eV.", "Up to 13 eV, the mean ε₂, smoothed, has peaks of 6.1 at 8.0 eV, 3.9 at 10.5 eV and 4.1 at 11.4 eV.", "The remaining notes are on the crystal's structure and ground state.", "The crystal lies 7 meV per atom above another structure of this formula, a measured one (COD 9004254) in space group Pbcn."]}, "run_times": {"this_property": ["HSE06 single point with band energies (12 atoms, 36 k-points, bands at 7 k-points): 35 s on 16 vCPUs (AMD EPYC).", "r²SCAN single point with independent-particle optics, 2 runs (12 atoms, 135 k-points): 11 s (1 k-point for the optics, 32 empty bands) and 4.6 min (43 empty bands) on 4 vCPUs (AMD EPYC).", "Together these used 29 vCPU-minutes."]}}